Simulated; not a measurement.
{"material": "amorphous SiO₂/largely crystalline HfO₂ with an oxide layer of 50% Y and 50% Zr", "family": "dipole layers between amorphous silica and largely crystalline hafnia", "design": {"dopant": "Y", "codopant": "Zr", "share": 50}, "added_cations_1e14_per_cm2": {"Y": 3.63, "Zr": 3.63}, "method": "Learned potentials made this structure. NEP89 quenched the two films, and PET-MAD relaxed them, and then, with every mass set to 25 u, melted the middle of the stack at 5000 K, held it at 3200 K for 4.5 ps, cooled it to 1400 K in 9 ps and then to 100 K, and relaxed it. r²SCAN at 500 eV (PAW, Γ point, dipole correction) then relaxed it for up to 12 steps, towards 0.12 eV/Å. Atoms tagged 0 stayed where the potentials put them, and those tagged 2 moved as one body. The undoped stacks' and crystalline oxides' values were calculated beforehand in the DFT code, with the same PAW files. A threshold shift is the vacuum step of a blank, which is the same stack with a layer of HfO₂, less this stack's.", "check_against_measurements": "This method missed its check: for six elements, differences between mean shifts were 0.32 V off, where 0.25 was allowed and predicting no change gives 0.44. That supports a large change's direction, and not its size. The other quantities are unchecked. Measured with Y alone, in other stacks: −0.14 V for 0.1 nm of its oxide, and −0.22 V for 0.7 nm (Zheng et al., IEEE Transactions on Electron Devices, 2022). No measured shift was compared for Zr.", "limits": "There is no silicon channel, gate metal or fixed charge, and the layer was put at the interface by hand. The potentials have no explicit long-range electrostatics. PET-MAD's energies favour large dipoles more than r²SCAN's do, so it probably exaggerates differences between layers. The slab's free faces can set its gap. The melt's height is fixed by an assumed volume for each oxide, which the added thickness mostly repeats.", "note": "This is one small glass. Its step scatters from glass to glass by 0.6 to 1.2 V, depending on the layer, so only the mean of many is a prediction. A state's shares are as the DFT code divides it among the atoms, and another division would give other shares.", "zero_of_the_shifts": "The blank only adds HfO₂ to HfO₂, which should shift nothing, yet its vacuum step lies 0.26 ± 0.05 V from that of the stack with no layer, for an unknown cause. So the zero of these shifts is unsure by about that much, and those from the blank were mostly more negative than the measured ones.", "threshold_shift_of_all_cells_V": {"mean": -0.286, "standard_error": 0.068, "cells": 128, "mean_from_the_stack_with_no_layer": -0.021}, "r2SCAN": {"vacuum_step_hafnia_less_silica_eV": -0.948, "slab_gap_eV": 4.208, "highest_filled_state_shares": {"O": 0.96, "Si": 0.0, "Hf": 0.04, "Zr": 0.0, "Y": 0.0}, "lowest_empty_state_shares": {"O": 0.35, "Si": 0.01, "Hf": 0.21, "Zr": 0.43, "Y": 0.01}, "threshold_shift_V": -0.712, "largest_force_left_eV_per_angstrom": 0.104, "dopants": {"Y": {"effective_coordination_number": 5.22, "oxygen_bond_angstrom": 2.28, "share_of_its_oxygens_on_Si": 0.59, "share_of_its_oxygens_on_Hf": 0.59}, "Zr": {"effective_coordination_number": 4.74, "oxygen_bond_angstrom": 2.048, "share_of_its_oxygens_on_Si": 0.53, "share_of_its_oxygens_on_Hf": 0.53}}, "Si_O_Si_bridges": 38, "oxygens_on_one_Si": 19, "O_O_bonds": 0}, "structure_from_the_learned_potentials": {"cell_angstrom": [10.5, 10.5, 29.0], "elements": "O O O O O O Si O O O O Si O Si O O O O O O Si Si O O O Si O O Si Si O O Si O O O Si Si O O O Si O Si O Si O O O O O Si Si Si O O Si Si O Si O Si O Si O O O Si O O O Si O Hf Hf O O Hf O Hf Hf O O Hf O O Hf O O O O O Hf Hf Hf O O O O O O Hf O Hf O O O Hf O Hf O Hf Hf Hf O O Hf O O O O O O Hf O O O O O O O O Hf O O O Hf Hf O O Hf Hf O O O O O O Zr O Y O Zr Zr Zr O O O Y O O Y Y O O O", "tags": "0111001010010010101010111001010000101100101101000110011100100100110111011222112211222222211111112221222212221112211111212111122211211221212221111111111111111111111111", "positions_angstrom": [[5.513, 0.102, 5.427], [9.661, 0.518, 9.664], [9.909, 6.663, 12.191], [6.2, 6.896, 10.184], [1.048, 9.253, 6.19], [4.401, 6.578, 8.315], [4.141, 4.077, 9.254], [0.268, 1.223, 5.386], [5.22, 8.722, 15.342], [9.171, 1.807, 7.372], [7.974, 6.078, 5.258], [2.991, 2.498, 12.66], [6.774, 4.021, 6.236], [9.333, 6.546, 7.999], [9.703, 8.55, 10.304], [2.059, 8.61, 8.504], [1.431, 7.167, 10.568], [5.366, 3.629, 8.317], [9.533, 6.222, 9.564], [2.837, 3.448, 8.877], [5.084, 7.697, 9.295], [8.251, 4.642, 6.036], [4.647, 4.888, 10.504], [7.174, 4.3, 11.053], [2.72, 4.443, 15.273], [6.03, 10.327, 8.441], [4.247, 4.987, 6.273], [6.494, 0.462, 9.841], [10.263, 1.562, 8.524], [2.267, 8.479, 10.081], [8.074, 7.434, 7.444], [4.642, 2.486, 6.018], [9.298, 1.867, 5.752], [9.106, 3.44, 5.314], [9.767, 10.308, 12.188], [2.879, 0.58, 5.926], [4.402, 8.985, 13.937], [10.472, 8.12, 15.822], [4.71, 0.629, 7.9], [7.489, 8.835, 5.331], [4.356, 1.659, 12.261], [4.408, 0.924, 6.31], [2.709, 2.041, 14.206], [5.53, 1.082, 13.248], [7.22, 0.104, 7.387], [0.338, 5.534, 12.972], [5.75, 8.758, 8.204], [9.016, 5.047, 7.425], [2.831, 7.26, 6.37], [1.668, 2.153, 11.726], [1.479, 9.781, 10.715], [1.318, 0.357, 6.306], [1.547, 7.996, 7.096], [0.351, 2.986, 11.217], [1.741, 6.074, 13.499], [0.55, 4.498, 11.696], [7.268, 7.373, 6.011], [4.265, 6.544, 6.693], [4.065, 7.598, 13.241], [5.257, 3.793, 6.705], [1.049, 0.831, 7.843], [6.053, 5.506, 11.066], [5.643, 7.14, 6.051], [7.098, 10.354, 5.775], [3.392, 4.042, 12.624], [3.897, 8.345, 10.239], [0.276, 7.023, 7.379], [10.341, 9.954, 10.737], [5.913, 5.807, 12.639], [10.485, 2.82, 9.588], [8.124, 0.929, 5.114], [10.292, 7.094, 10.694], [0.383, 4.764, 17.717], [0.38, 1.879, 23.456], [0.381, 7.134, 23.454], [5.633, 3.032, 23.877], [9.459, 2.46, 11.986], [3.943, 2.891, 15.8], [9.134, 8.283, 23.879], [9.131, 9.719, 22.35], [0.556, 1.136, 19.84], [2.11, 4.611, 20.202], [2.125, 8.281, 23.88], [7.38, 7.135, 23.459], [7.38, 0.63, 21.869], [3.88, 0.629, 21.867], [2.131, 4.468, 22.357], [5.631, 8.283, 23.886], [9.131, 5.841, 23.827], [5.596, 4.54, 20.207], [5.23, 1.976, 19.528], [9.274, 8.37, 16.95], [4.771, 7.924, 17.217], [1.706, 8.851, 18.46], [7.547, 1.262, 19.936], [3.371, 4.105, 17.729], [7.384, 3.356, 22.062], [3.88, 5.881, 21.872], [0.384, 5.872, 21.874], [3.748, 9.505, 18.16], [0.382, 3.346, 22.065], [3.88, 7.132, 23.458], [5.628, 0.592, 23.824], [2.129, 9.716, 22.349], [2.965, 1.422, 16.712], [0.38, 8.596, 22.056], [2.133, 5.839, 23.828], [5.632, 4.472, 22.353], [2.826, 7.171, 17.798], [4.057, 0.333, 19.721], [5.668, 3.206, 16.985], [5.63, 9.72, 22.355], [9.134, 4.47, 22.356], [7.248, 5.647, 19.567], [5.722, 6.321, 18.124], [9.079, 4.863, 20.208], [9.304, 4.968, 16.161], [6.685, 8.684, 17.329], [2.128, 3.028, 23.885], [7.897, 7.451, 19.556], [3.881, 3.354, 22.068], [0.352, 6.528, 15.985], [2.484, 1.945, 19.702], [3.85, 3.553, 19.574], [5.41, 4.31, 14.675], [9.129, 0.589, 23.823], [3.881, 8.603, 22.07], [0.38, 0.622, 21.871], [0.466, 10.474, 18.294], [7.58, 0.555, 18.109], [7.379, 5.882, 21.875], [7.864, 0.172, 14.88], [8.27, 9.035, 18.534], [9.131, 3.031, 23.882], [5.629, 5.841, 23.827], [8.3, 3.283, 15.436], [7.381, 1.886, 23.452], [0.379, 5.539, 19.691], [7.38, 8.603, 22.068], [2.129, 0.587, 23.821], [3.88, 1.882, 23.453], [6.092, 5.124, 16.501], [2.13, 9.874, 20.219], [0.539, 7.424, 19.205], [5.497, 9.951, 13.13], [1.282, 9.002, 16.287], [5.34, 1.553, 14.813], [7.627, 6.023, 15.34], [9.191, 0.99, 13.618], [6.987, 1.747, 12.74], [7.41, 4.419, 13.518], [9.315, 2.145, 19.799], [1.927, 0.418, 15.389], [3.791, 5.652, 13.757], [2.184, 5.535, 16.831], [9.686, 8.497, 14.497], [0.155, 1.13, 14.835], [9.786, 4.884, 14.062], [7.587, 8.513, 15.264], [7.912, 4.931, 17.695], [3.06, 9.824, 14.226], [7.615, 2.099, 10.63], [7.072, 1.668, 16.297], [5.764, 9.996, 20.254], [4.385, 6.311, 15.913], [8.908, 10.101, 20.2]]}, "structure_after_r2SCAN": {"cell_angstrom": [10.5, 10.5, 29.0], "elements": "O O O O O O Si O O O O Si O Si O O O O O O Si Si O O O Si O O Si Si O O Si O O O Si Si O O O Si O Si O Si O O O O O Si Si Si O O Si Si O Si O Si O Si O O O Si O O O Si O Hf Hf O O Hf O Hf Hf O O Hf O O Hf O O O O O Hf Hf Hf O O O O O O Hf O Hf O O O Hf O Hf O Hf Hf Hf O O Hf O O O O O O Hf O O O O O O O O Hf O O O Hf Hf O O Hf Hf O O O O O O Zr O Y O Zr Zr Zr O O O Y O O Y Y O O O", "tags": "0111001010010010101010111001010000101100101101000110011100100100110111011222112211222222211111112221222212221112211111212111122211211221212221111111111111111111111111", "positions_angstrom": [[5.513, 0.102, 5.427], [9.69, 0.524, 9.678], [9.856, 6.591, 12.159], [6.21, 6.917, 10.159], [1.048, 9.253, 6.19], [4.401, 6.578, 8.315], [4.137, 4.082, 9.251], [0.268, 1.223, 5.386], [4.993, 8.715, 15.184], [9.171, 1.807, 7.372], [7.974, 6.078, 5.258], [2.906, 2.422, 12.502], [6.774, 4.021, 6.236], [9.333, 6.546, 7.999], [9.68, 8.596, 10.422], [2.059, 8.61, 8.504], [1.403, 7.181, 10.563], [5.366, 3.629, 8.317], [9.499, 6.278, 9.566], [2.837, 3.448, 8.877], [5.076, 7.706, 9.288], [8.251, 4.642, 6.036], [4.625, 4.935, 10.477], [7.136, 4.284, 10.939], [2.62, 4.32, 15.129], [6.03, 10.327, 8.441], [4.247, 4.987, 6.273], [6.493, 0.454, 9.835], [10.263, 1.562, 8.524], [2.26, 8.483, 10.084], [8.074, 7.434, 7.444], [4.642, 2.486, 6.018], [9.298, 1.867, 5.752], [9.106, 3.44, 5.314], [9.836, 10.439, 12.239], [2.879, 0.58, 5.926], [4.28, 8.909, 13.713], [10.303, 7.943, 15.593], [4.71, 0.629, 7.9], [7.489, 8.835, 5.331], [4.27, 1.594, 12.089], [4.408, 0.924, 6.31], [2.599, 1.941, 14.032], [5.438, 1.007, 13.075], [7.22, 0.104, 7.387], [0.283, 5.468, 12.927], [5.75, 8.758, 8.204], [9.016, 5.047, 7.425], [2.831, 7.26, 6.37], [1.572, 2.092, 11.585], [1.493, 9.786, 10.725], [1.318, 0.357, 6.306], [1.547, 7.996, 7.096], [0.279, 2.992, 11.158], [1.672, 6.034, 13.478], [0.56, 4.483, 11.631], [7.268, 7.373, 6.011], [4.265, 6.544, 6.693], [4.031, 7.487, 13.048], [5.257, 3.793, 6.705], [1.049, 0.831, 7.843], [6.056, 5.52, 11.011], [5.643, 7.14, 6.051], [7.098, 10.354, 5.775], [3.289, 3.969, 12.481], [3.89, 8.346, 10.228], [0.276, 7.023, 7.379], [10.365, 9.996, 10.8], [5.934, 5.774, 12.587], [10.418, 2.855, 9.533], [8.124, 0.929, 5.114], [10.267, 7.12, 10.709], [0.141, 4.536, 17.538], [-0.007, 1.682, 23.27], [-0.006, 6.936, 23.269], [5.246, 2.835, 23.692], [9.371, 2.524, 11.928], [3.8, 2.745, 15.652], [8.747, 8.086, 23.693], [8.744, 9.522, 22.165], [0.09, 0.839, 19.65], [1.747, 4.39, 20.022], [1.738, 8.084, 23.695], [6.993, 6.938, 23.274], [6.993, 0.432, 21.684], [3.493, 0.432, 21.682], [1.744, 4.271, 22.172], [5.244, 8.086, 23.701], [8.744, 5.644, 23.642], [5.235, 4.347, 20.022], [4.863, 1.769, 19.331], [9.078, 8.127, 16.682], [4.607, 7.814, 17.017], [1.435, 8.596, 18.243], [7.087, 1.0, 19.743], [3.128, 3.896, 17.574], [6.997, 3.158, 21.877], [3.493, 5.684, 21.687], [-0.004, 5.675, 21.689], [3.466, 9.314, 17.976], [-0.005, 3.149, 21.88], [3.493, 6.934, 23.273], [5.24, 0.394, 23.639], [1.742, 9.519, 22.164], [2.857, 1.199, 16.501], [-0.007, 8.399, 21.87], [1.746, 5.642, 23.643], [5.245, 4.275, 22.168], [2.631, 6.996, 17.532], [3.657, 0.142, 19.529], [5.516, 3.078, 16.82], [5.243, 9.523, 22.17], [8.747, 4.273, 22.171], [6.942, 5.511, 19.401], [5.499, 6.177, 17.974], [8.723, 4.633, 20.036], [9.146, 4.775, 16.015], [6.557, 8.449, 17.102], [1.741, 2.831, 23.7], [7.764, 7.25, 19.323], [3.494, 3.157, 21.883], [0.196, 6.362, 15.842], [2.064, 1.69, 19.48], [3.5, 3.348, 19.431], [5.281, 4.154, 14.513], [8.742, 0.392, 23.637], [3.494, 8.406, 21.884], [-0.007, 0.425, 21.686], [-0.125, 9.998, 18.218], [7.282, 0.296, 17.924], [6.992, 5.685, 21.689], [7.777, 0.066, 14.74], [8.182, 8.862, 18.309], [8.744, 2.834, 23.697], [5.242, 5.644, 23.642], [8.243, 3.02, 15.204], [6.994, 1.688, 23.266], [0.028, 5.293, 19.51], [6.993, 8.406, 21.883], [1.742, 0.389, 23.636], [3.492, 1.684, 23.268], [5.938, 5.007, 16.327], [1.766, 9.631, 20.002], [0.323, 7.14, 18.976], [5.413, 9.873, 12.945], [1.072, 8.884, 16.084], [5.208, 1.417, 14.65], [7.499, 5.814, 15.162], [9.085, 1.094, 13.634], [6.886, 1.732, 12.621], [7.328, 4.264, 13.374], [8.9, 1.891, 19.576], [1.826, 0.255, 15.141], [3.723, 5.564, 13.636], [1.958, 5.343, 16.672], [9.523, 8.294, 14.264], [0.061, 1.098, 14.842], [9.721, 4.737, 13.954], [7.433, 8.379, 15.028], [7.707, 4.764, 17.518], [2.89, 9.708, 13.861], [7.613, 2.112, 10.529], [6.899, 1.504, 16.156], [5.392, 9.838, 20.072], [4.323, 6.226, 15.692], [8.534, 9.9, 20.069]]}, "run_times": ["melt and quench of 2 cells with the learned potential PET-MAD, 64 runs (166 atoms): 2,063 to 6,118 s each on 4 vCPUs (AMD EPYC, Intel Xeon).", "r²SCAN relaxation, 128 runs (166 atoms): 125 to 1,102 s each on 16 vCPUs (AMD EPYC, Intel Xeon).", "HSE06 single point, 4 runs (166 atoms): 423 to 1,475 s each on 16 vCPUs (AMD EPYC, Intel Xeon)."]}